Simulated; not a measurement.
{"material": "amorphous SiO₂/largely crystalline HfO₂ with an oxide layer of 50% Al and 50% Po", "family": "dipole layers between amorphous silica and largely crystalline hafnia", "design": {"dopant": "Al", "codopant": "Po", "share": 50}, "added_cations_1e14_per_cm2": {"Al": 3.63, "Po": 3.63}, "method": "Learned potentials made this structure. NEP89 quenched the two films, and PET-MAD relaxed them, and then, with every mass set to 25 u, melted the middle of the stack at 5000 K, held it at 3200 K for 4.5 ps, cooled it to 1400 K in 9 ps and then to 100 K, and relaxed it. r²SCAN at 500 eV (PAW, Γ point, dipole correction) then relaxed it for up to 12 steps, towards 0.12 eV/Å. Atoms tagged 0 stayed where the potentials put them, and those tagged 2 moved as one body. The undoped stacks' and crystalline oxides' values were calculated beforehand in the DFT code, with the same PAW files. A threshold shift is the vacuum step of a blank, which is the same stack with a layer of HfO₂, less this stack's.", "check_against_measurements": "This method missed its check: for six elements, differences between mean shifts were 0.32 V off, where 0.25 was allowed and predicting no change gives 0.44. That supports a large change's direction, and not its size. The other quantities are unchecked. Measured with Al alone, in other stacks: +40 mV for each 10¹⁴/cm² (Suarez-Segovia et al., IEEE Electron Device Letters), and +0.12 V for 0.56 nm of its oxide (Zheng et al., IEEE Transactions on Electron Devices, 2022). No measured shift was compared for Po.", "limits": "There is no silicon channel, gate metal or fixed charge, and the layer was put at the interface by hand. The potentials have no explicit long-range electrostatics. PET-MAD's energies favour large dipoles more than r²SCAN's do, so it probably exaggerates differences between layers. The slab's free faces can set its gap. The melt's height is fixed by an assumed volume for each oxide, which the added thickness mostly repeats.", "note": "This is one small glass. Its step scatters from glass to glass by 0.6 to 1.2 V, depending on the layer, so only the mean of many is a prediction. A state's shares are as the DFT code divides it among the atoms, and another division would give other shares.", "zero_of_the_shifts": "The blank only adds HfO₂ to HfO₂, which should shift nothing, yet its vacuum step lies 0.26 ± 0.05 V from that of the stack with no layer, for an unknown cause. So the zero of these shifts is unsure by about that much, and those from the blank were mostly more negative than the measured ones.", "threshold_shift_of_all_cells_V": {"mean": -0.625, "standard_error": 0.078, "cells": 123, "mean_from_the_stack_with_no_layer": -0.358}, "r2SCAN": {"vacuum_step_hafnia_less_silica_eV": -1.769, "slab_gap_eV": 3.077, "highest_filled_state_shares": {"O": 0.95, "Si": 0.0, "Hf": 0.04, "Al": 0.01, "Po": 0.0}, "lowest_empty_state_shares": {"O": 0.47, "Si": 0.01, "Hf": 0.06, "Al": 0.0, "Po": 0.46}, "threshold_shift_V": 0.624, "largest_force_left_eV_per_angstrom": 0.316, "dopants": {"Al": {"effective_coordination_number": 4.11, "oxygen_bond_angstrom": 1.798, "share_of_its_oxygens_on_Si": 0.15, "share_of_its_oxygens_on_Hf": 0.54}, "Po": {"effective_coordination_number": 3.78, "oxygen_bond_angstrom": 2.077, "share_of_its_oxygens_on_Si": 0.13, "share_of_its_oxygens_on_Hf": 0.73}}, "Si_O_Si_bridges": 46, "oxygens_on_one_Si": 5, "O_O_bonds": 0}, "structure_from_the_learned_potentials": {"cell_angstrom": [10.5, 10.5, 29.0], "elements": "O O O O O O O O O Si O O Si Si O Si Si Si O O O O O O O Si O O O O O Si O O O O O O O O O O Si Si Si O Si O O O Si O O O Si Si O O Si Si Si O Si O Si Si O O Si O Si Si O Hf O O Hf Hf Hf O O Hf Hf O O O O Hf O O O O Hf Hf Hf Hf Hf O O O O Hf Hf O O O Hf O Hf O O O Hf Hf O O Hf O O Hf O Hf O O O Hf Hf O O O O O O Hf O O O O O O O O O O O O O O O Al O Al Po O Al O O O Po O O O O Al Po Po", "tags": "0110111011010100010100100010011100100001110011011111110100010000010011112111221212211112112211111122211222221222112122222212122111112212221211111111111111111111111111", "positions_angstrom": [[2.528, 2.356, 7.758], [2.474, 8.248, 10.828], [9.678, 10.484, 10.761], [9.384, 2.866, 5.485], [0.324, 2.925, 19.38], [0.219, 4.062, 11.915], [1.965, 8.478, 14.855], [5.701, 1.542, 8.143], [4.096, 2.18, 10.109], [1.463, 7.403, 9.905], [9.777, 0.232, 5.755], [1.198, 5.958, 10.558], [1.121, 2.605, 8.532], [9.673, 0.502, 12.309], [4.651, 5.591, 5.216], [5.046, 5.304, 8.37], [5.757, 1.38, 6.531], [10.369, 9.68, 9.558], [10.267, 6.33, 7.571], [8.375, 1.475, 12.482], [6.161, 8.542, 7.873], [0.676, 4.146, 8.376], [5.988, 8.429, 10.66], [8.3, 8.687, 6.204], [2.06, 7.514, 8.356], [2.782, 2.344, 6.14], [3.014, 0.224, 11.38], [6.246, 7.569, 5.43], [6.214, 5.723, 7.338], [10.496, 8.103, 9.934], [1.444, 10.152, 9.328], [10.264, 5.41, 11.115], [2.756, 3.814, 5.452], [6.211, 10.37, 6.056], [6.616, 1.96, 10.725], [10.495, 1.789, 7.691], [9.468, 9.701, 8.21], [2.093, 6.323, 6.046], [4.251, 1.66, 5.917], [4.082, 9.413, 9.196], [1.111, 2.291, 10.098], [6.689, 10.184, 12.438], [6.706, 8.83, 6.376], [8.045, 3.649, 6.072], [2.801, 9.7, 10.154], [4.956, 1.543, 12.562], [3.29, 5.213, 6.034], [7.156, 7.57, 12.832], [0.398, 1.575, 12.532], [4.768, 6.689, 9.197], [3.711, 1.678, 11.586], [5.626, 4.032, 9.204], [4.698, 8.583, 13.098], [9.41, 6.371, 12.051], [1.117, 7.121, 7.085], [6.654, 1.327, 12.328], [1.428, 1.684, 5.491], [7.371, 4.934, 5.244], [9.78, 4.975, 8.337], [1.078, 2.715, 11.649], [6.162, 5.963, 5.733], [6.855, 2.518, 6.095], [9.676, 9.382, 6.639], [8.59, 4.231, 7.512], [10.389, 1.69, 6.059], [5.268, 8.261, 9.222], [3.717, 4.89, 7.564], [0.492, 8.458, 6.394], [6.081, 8.689, 12.278], [9.284, 5.131, 9.852], [5.592, 2.423, 9.532], [8.186, 6.374, 13.12], [3.569, 9.189, 23.784], [3.647, 4.436, 17.912], [8.799, 3.402, 18.159], [2.312, 7.985, 17.858], [1.82, 2.788, 23.354], [1.821, 8.037, 23.352], [10.467, 4.667, 17.983], [7.072, 6.748, 23.721], [3.48, 2.934, 19.598], [3.569, 5.373, 22.254], [5.32, 8.036, 23.353], [2.048, 0.376, 18.225], [7.122, 4.077, 16.104], [5.288, 8.474, 18.058], [7.07, 7.496, 16.204], [0.074, 0.124, 22.253], [10.01, 9.004, 15.996], [1.841, 5.062, 18.628], [0.068, 3.939, 23.778], [5.319, 9.504, 21.965], [1.896, 1.733, 19.699], [5.291, 1.906, 19.66], [5.315, 7.036, 19.715], [8.777, 7.064, 19.686], [7.071, 4.374, 18.276], [7.077, 2.94, 19.856], [0.071, 6.749, 23.72], [3.572, 1.499, 23.727], [1.821, 4.253, 21.962], [7.027, 9.758, 18.372], [3.559, 9.57, 18.575], [8.823, 9.508, 21.961], [1.822, 1.526, 21.772], [8.824, 6.778, 21.766], [8.82, 2.786, 23.347], [0.071, 9.191, 23.778], [8.951, 1.99, 19.634], [7.068, 3.937, 23.774], [5.317, 1.524, 21.766], [7.072, 1.498, 23.718], [9.033, 7.27, 16.27], [1.879, 6.826, 19.637], [5.32, 6.776, 21.769], [7.029, 8.191, 19.884], [5.319, 2.787, 23.348], [8.82, 4.256, 21.959], [8.826, 1.528, 21.765], [0.07, 5.372, 22.252], [1.823, 6.775, 21.769], [7.071, 0.121, 22.252], [0.071, 0.458, 20.123], [3.57, 3.94, 23.78], [1.088, 0.73, 15.429], [7.069, 5.373, 22.252], [3.57, 0.122, 22.258], [10.411, 5.691, 20.051], [5.366, 5.878, 17.89], [6.658, 2.15, 13.992], [3.736, 5.663, 20.044], [3.652, 0.38, 20.188], [1.823, 9.501, 21.96], [8.822, 8.039, 23.349], [6.894, 0.386, 20.04], [3.57, 6.748, 23.724], [0.071, 1.498, 23.724], [5.318, 4.254, 21.958], [0.176, 8.146, 19.675], [7.071, 9.189, 23.778], [5.413, 3.234, 18.003], [8.779, 0.551, 18.245], [7.051, 5.635, 20.029], [0.437, 6.406, 16.741], [8.688, 5.91, 17.949], [2.615, 2.752, 12.192], [3.566, 8.186, 20.029], [3.053, 2.671, 16.835], [4.077, 7.594, 15.748], [5.47, 7.253, 16.69], [2.983, 5.421, 16.354], [3.752, 8.813, 14.534], [5.403, 1.246, 15.991], [10.05, 9.849, 13.354], [2.222, 7.059, 16.254], [7.416, 4.892, 13.129], [0.253, 3.476, 16.336], [4.088, 10.386, 15.331], [1.738, 2.619, 15.3], [8.971, 6.374, 14.527], [5.078, 0.547, 18.089], [6.905, 0.016, 16.398], [8.704, 8.506, 18.126], [0.577, 9.649, 14.756], [8.126, 3.503, 14.486], [10.487, 9.73, 18.209]]}, "structure_after_r2SCAN": {"cell_angstrom": [10.5, 10.5, 29.0], "elements": "O O O O O O O O O Si O O Si Si O Si Si Si O O O O O O O Si O O O O O Si O O O O O O O O O O Si Si Si O Si O O O Si O O O Si Si O O Si Si Si O Si O Si Si O O Si O Si Si O Hf O O Hf Hf Hf O O Hf Hf O O O O Hf O O O O Hf Hf Hf Hf Hf O O O O Hf Hf O O O Hf O Hf O O O Hf Hf O O Hf O O Hf O Hf O O O Hf Hf O O O O O O Hf O O O O O O O O O O O O O O O Al O Al Po O Al O O O Po O O O O Al Po Po", "tags": "0110111011010100010100100010011100100001110011011111110100010000010011112111221212211112112211111122211222221222112122222212122111112212221211111111111111111111111111", "positions_angstrom": [[2.528, 2.356, 7.758], [2.482, 8.26, 10.826], [9.709, 10.645, 10.617], [9.384, 2.866, 5.485], [0.205, 2.989, 19.017], [0.26, 4.109, 11.928], [1.886, 8.428, 14.512], [5.701, 1.542, 8.143], [4.09, 2.169, 10.123], [1.468, 7.428, 9.897], [9.777, 0.232, 5.755], [1.218, 5.973, 10.523], [1.121, 2.605, 8.532], [9.678, 0.578, 12.178], [4.651, 5.591, 5.216], [5.046, 5.304, 8.37], [5.757, 1.38, 6.531], [10.402, 9.716, 9.517], [10.267, 6.33, 7.571], [8.39, 1.534, 12.381], [6.161, 8.542, 7.873], [0.676, 4.146, 8.376], [6.078, 8.451, 10.585], [8.3, 8.687, 6.204], [2.06, 7.514, 8.356], [2.782, 2.344, 6.14], [2.944, 0.23, 11.372], [6.246, 7.569, 5.43], [6.214, 5.723, 7.338], [10.518, 8.157, 9.961], [1.479, 10.157, 9.272], [10.297, 5.427, 11.086], [2.756, 3.814, 5.452], [6.211, 10.37, 6.056], [6.589, 1.964, 10.7], [10.495, 1.789, 7.691], [9.468, 9.701, 8.21], [2.093, 6.323, 6.046], [4.251, 1.66, 5.917], [4.102, 9.418, 9.211], [1.147, 2.317, 10.105], [6.779, 10.18, 12.399], [6.706, 8.83, 6.376], [8.045, 3.649, 6.072], [2.805, 9.703, 10.137], [4.938, 1.404, 12.559], [3.29, 5.213, 6.034], [7.171, 7.557, 12.754], [0.392, 1.634, 12.537], [4.768, 6.689, 9.203], [3.698, 1.65, 11.589], [5.605, 4.036, 9.215], [4.717, 8.625, 12.936], [9.455, 6.451, 11.972], [1.117, 7.121, 7.085], [6.678, 1.323, 12.26], [1.428, 1.684, 5.491], [7.371, 4.934, 5.244], [9.78, 4.975, 8.337], [1.106, 2.753, 11.648], [6.162, 5.963, 5.733], [6.855, 2.518, 6.095], [9.676, 9.382, 6.639], [8.59, 4.231, 7.512], [10.389, 1.69, 6.059], [5.275, 8.256, 9.202], [3.717, 4.89, 7.564], [0.492, 8.458, 6.394], [6.138, 8.706, 12.192], [9.292, 5.106, 9.856], [5.568, 2.428, 9.513], [8.139, 6.297, 12.912], [3.473, 9.294, 23.369], [3.538, 4.507, 17.778], [8.694, 3.445, 17.773], [2.25, 7.962, 17.432], [1.724, 2.893, 22.938], [1.724, 8.142, 22.936], [10.362, 4.697, 17.655], [6.976, 6.853, 23.305], [3.437, 3.031, 19.44], [3.473, 5.478, 21.838], [5.224, 8.141, 22.937], [1.896, 0.253, 17.855], [7.004, 4.164, 15.766], [5.241, 8.49, 17.603], [6.981, 7.438, 15.745], [-0.023, 0.228, 21.838], [9.956, 8.922, 15.654], [1.7, 5.165, 18.368], [-0.028, 4.044, 23.362], [5.222, 9.608, 21.549], [1.836, 1.82, 19.181], [5.189, 1.955, 19.274], [5.246, 7.127, 19.31], [8.674, 7.137, 19.293], [6.947, 4.402, 17.877], [6.954, 3.011, 19.446], [-0.025, 6.854, 23.305], [3.475, 1.604, 23.311], [1.724, 4.358, 21.547], [6.962, 9.813, 18.001], [3.498, 9.605, 18.093], [8.726, 9.612, 21.545], [1.726, 1.631, 21.357], [8.727, 6.883, 21.351], [8.724, 2.891, 22.931], [-0.025, 9.296, 23.362], [8.832, 2.022, 19.23], [6.971, 4.042, 23.358], [5.22, 1.629, 21.351], [6.975, 1.602, 23.302], [8.927, 7.243, 15.946], [1.76, 6.966, 19.237], [5.224, 6.88, 21.353], [6.922, 8.306, 19.523], [5.222, 2.892, 22.932], [8.723, 4.361, 21.544], [8.729, 1.632, 21.349], [-0.027, 5.477, 21.836], [1.726, 6.88, 21.353], [6.974, 0.226, 21.836], [-0.036, 0.542, 19.682], [3.474, 4.045, 23.364], [0.886, 0.698, 15.32], [6.973, 5.478, 21.836], [3.474, 0.227, 21.842], [10.249, 5.763, 19.654], [5.282, 5.909, 17.534], [6.662, 2.199, 13.832], [3.672, 5.747, 19.622], [3.571, 0.451, 19.72], [1.727, 9.606, 21.545], [8.725, 8.144, 22.933], [6.841, 0.472, 19.657], [3.474, 6.853, 23.308], [-0.026, 1.603, 23.308], [5.221, 4.359, 21.542], [0.079, 8.223, 19.242], [6.974, 9.294, 23.362], [5.235, 3.263, 17.605], [8.633, 0.624, 17.803], [6.959, 5.732, 19.623], [0.36, 6.359, 16.383], [8.59, 5.933, 17.579], [2.637, 2.745, 12.222], [3.49, 8.278, 19.592], [2.435, 2.676, 17.191], [3.956, 7.39, 15.375], [5.401, 7.212, 16.286], [2.83, 5.212, 16.067], [3.651, 8.73, 14.287], [5.345, 1.131, 15.564], [10.026, 9.826, 13.1], [2.139, 6.914, 15.906], [7.387, 4.827, 12.756], [0.038, 3.491, 15.886], [3.932, 10.21, 15.282], [1.659, 2.54, 15.313], [8.862, 6.044, 14.355], [5.061, 0.586, 17.684], [6.84, -0.056, 15.917], [8.566, 8.528, 17.724], [0.541, 9.619, 14.482], [8.113, 3.598, 14.238], [10.384, 9.808, 17.762]]}, "run_times": ["melt and quench of 2 cells with the learned potential PET-MAD, 64 runs (166 atoms): 2,505 to 5,119 s each on 4 vCPUs (AMD EPYC, Intel Xeon).", "r²SCAN relaxation, 127 runs (166 atoms): 404 to 3,787 s each on 16 vCPUs (AMD EPYC, Intel Xeon).", "HSE06 single point, 4 runs (166 atoms): 652 to 1,815 s each on 16 vCPUs (AMD EPYC, Intel Xeon)."]}